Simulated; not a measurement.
{"formula": "LaVOTe2", "space_group": "C2/m", "property": "plasma frequency and Fermi velocity", "method": {"name": "r²SCAN", "program": "The DFT code and BoltzTraP2 26.3.1", "known_error": "In our tests on 28 metals, its plasma frequencies missed the measured ones by 13% in the median and were mostly too high, most of all in the magnets Fe and FeSn, at 1.7 and 2.6 times the measured."}, "notes": ["BoltzTraP2 interpolated the bands from 713 irreducible k-points. The sums over the Fermi surface are at 300 K, without spin–orbit coupling. The plasma frequency is Drude's, unscreened. All electrons are taken to have one mean free path λ, which isn't calculated. Correlations that make electrons heavier are left out.", "These are the figures of the magnetic order that is given, and can change much with that order.", "The remaining notes are on the crystal's structure and ground state.", "r²SCAN can give a metal moments that are too large, or that the real one lacks, and can choose the wrong order."], "caution": "The crystal's structure or ground state is in some doubt; see the notes after the results.", "values": {"plasma_frequency_eV": 1.21, "rms_fermi_velocity_1e5_m_per_s": 1.72, "resistivity_times_mean_free_path_1e-16_ohm_m2": 86.2, "lowest_plasma_frequency_eV": 0.36, "highest_plasma_frequency_eV": 1.47, "resistivity_times_mean_free_path_along_best_axis_1e-16_ohm_m2": 54.8, "resistivity_times_mean_free_path_along_worst_axis_1e-16_ohm_m2": 408, "spin_polarisation_of_current_percent": -36}, "structure": {"cell": {"a": 12.17, "b": 4.11, "c": 9.229, "beta": 92.24}, "sites": [["La", "4i", 0.2178, 0, 0.3317], ["V", "2a", 0, 0, 0], ["V", "2d", 0, 0.5, 0.5], ["O", "4i", 0.3374, 0, 0.5503], ["Te", "4i", 0.0563, 0, 0.7029], ["Te", "4i", 0.357, 0, 0.9461]], "relaxed_in": "r²SCAN", "starting_structure": "a calculated one, made by putting other elements into a structure from the Materials Project or the Crystallography Open Database and relaxing it with the learned potential PET-OMat"}, "ground_state": {"method": "r²SCAN", "program": "dft", "energy_above_hull_meV_per_atom": 58, "magnetic_order": "ferromagnetic", "kind_of_order_is_decided_in_this_method": false}, "notes_on_the_results": {"notes": ["The plasma frequency is 1.47 eV along b, 1.45 along a and 0.36 normal to the ab plane, with a root mean square of 1.21.", "The resistivity times λ is 54.8 × 10⁻¹⁶ Ω m² along b, 71.0 along a and 408 normal to the ab plane, with a harmonic mean of 86.2.", "The mean plasma frequency is 0.68 eV for the majority spin and 1.00 eV for the minority spin, which add in squares. In these sums the two spins have 0.40 and 0.04 states per eV and atom, with root-mean-square velocities of 1.02 and 4.70 × 10⁵ m/s. With one relaxation time, the current's spin polarisation is 36%, in favour of the minority spin.", "The remaining notes are on the crystal's structure and ground state.", "The magnetic order is undecided, since the lowest states are too close to rank with confidence."]}, "run_times": {"this_property": ["r²SCAN single point with band energies, 5 runs (10 atoms, 384 k-points, spin-polarised): from 29 s (bands at 111 k-points) to 61 s (bands at 713 k-points) on 16 vCPUs (AMD EPYC), summing to 3.9 min.", "BoltzTraP2, band interpolation and Boltzmann transport, 3 runs (10 atoms, 8 bands): from 3 s (111 irreducible k-points) to 4 s (713 irreducible k-points) on 4 vCPUs (Intel Xeon), summing to 10 s.", "Together these used 63 vCPU-minutes."]}}